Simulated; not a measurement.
{"formula": "BaLaAg5Al5", "space_group": "Pmmm", "property": "electric field gradients and quadrupole couplings", "method": {"name": "r²SCAN", "program": "dft", "known_error": "In our tests on 74 crystals, 83 quadrupole couplings of various elements lay typically 10% from the measured ones, and within 25% four times in five, though small ones can be far off."}, "notes": ["The gradients are for atoms at rest. Vzz is the tensor's principal value of largest size. A coupling is the size of eQVzz/h, for the isotope's tabulated quadrupole moment Q (Stone, IAEA, INDC(NDS)-0833, 2021). A site's number counts its element's sites in the structure's order."], "caution": "Some of these results are doubtful; see the notes after them.", "values": {"sites": {"Ba": {"Vzz_1e21_V_per_m2": 5.77, "asymmetry": 0.59, "isotope": "137Ba", "quadrupole_coupling_size_MHz": 32.9, "highest_NQR_line_MHz": 17.4}, "La": {"Vzz_1e21_V_per_m2": -3.57, "asymmetry": 0.69, "isotope": "139La", "quadrupole_coupling_size_MHz": 17.8, "highest_NQR_line_MHz": 3.61}, "Ag1": {"Vzz_1e21_V_per_m2": -2.04, "asymmetry": 0.02}, "Ag2": {"Vzz_1e21_V_per_m2": -7.14, "asymmetry": 0.72}, "Ag3": {"Vzz_1e21_V_per_m2": -5.34, "asymmetry": 0.67}, "Al1": {"Vzz_1e21_V_per_m2": -0.89, "asymmetry": 0.2, "Vzz_axis": "along a", "isotope": "27Al", "quadrupole_coupling_size_MHz": 3.16, "highest_NQR_line_MHz": 0.94}, "Al2": {"Vzz_1e21_V_per_m2": 0.79, "asymmetry": 0.62, "Vzz_axis": "at 36° to its shortest bond (to Al)", "isotope": "27Al", "quadrupole_coupling_size_MHz": 2.79, "highest_NQR_line_MHz": 0.785}}}, "structure": {"cell": {"a": 4.475, "b": 5.648, "c": 9.875}, "sites": [["Ba", "1a", 0, 0, 0], ["La", "1g", 0, 0.5, 0.5], ["Ag", "1d", 0.5, 0, 0.5], ["Ag", "2q", 0, 0, 0.3244], ["Ag", "2r", 0, 0.5, 0.1694], ["Al", "1f", 0.5, 0.5, 0], ["Al", "4v", 0.5, 0.2579, 0.2631]], "relaxed_in": "r²SCAN", "starting_structure": "a calculated one, made by putting other elements into a structure from the Materials Project or the Crystallography Open Database and relaxing it with the learned potential PET-OMat"}, "ground_state": {"method": "r²SCAN", "program": "dft", "energy_above_hull_meV_per_atom": 40, "magnetic_order": "none"}, "notes_on_the_results": {"notes": ["At Al1, a coarser mesh of k-points changes the gradient by 7%.", "By Löwdin's projections, Al1's p orbital along the axis of Vzz holds 0.90 electrons, and the two across it 0.73 each on average; Al2's p orbital along the axis of Vzz holds 0.77 electrons, and the two across it 0.88 each on average. These counts move charge from anions to cations, so they compare only between sites with like neighbours, and to about 0.03 electron. In our tests an imbalance of under 0.2 electron followed the gradient poorly.", "At Ba, La, Ag1, Ag2 and Ag3, a coarser mesh of k-points may change the gradient by up to a quarter, or by 0.04 × 10²¹ V/m² where it is small."]}, "run_times": {"this_property": ["r²SCAN single point with electric field gradients, 2 runs (12 atoms): 11 s (360 k-points) and 19 s (770 k-points) on 16 vCPUs (AMD EPYC).", "r²SCAN single point (12 atoms, 360 k-points): 15 s on 16 vCPUs (AMD EPYC).", "Together these used 12 vCPU-minutes."]}}